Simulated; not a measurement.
{"series": "HfO2 with 2 X on cation sites and 2 Ta on cation sites, in a cell of 32 formula units, as a (001) film at +2% strain", "what_changes": "the element X", "about": "These values are gathered from the members' own records, and the series may have further members that aren't given here. A pair of members is compared in the methods that have both. The methods disagree on it if two put it in opposite orders, each by more than any stated margin, and it's otherwise too close to tell if one is within that margin. Signs are counted likewise. A percentage is null where the mean size is within the margin. Agreement between methods doesn't show that they're right.", "quantities": [{"quantity": "the monoclinic (P2₁/c) phase's energy over that of the polar phase in the film's named orientation, in meV per formula unit"}, {"quantity": "the best-oriented polar phase's energy over that of the polar phase in the film's named orientation, in meV per formula unit"}, {"quantity": "the polar phase's gap, in eV", "methods_and_checks": ["DFT, from structures that the learned potential PET-MAD proposed. Each semilocal functional has its own relaxations, and any other method is a single point on those of r²SCAN+rVV10. A film is a bulk cell, strained from its own composition's stress-free polar phase. The gap counts a defect's level. The nearest checks against measurements follow. The HSE06 gap, against a film of Hf0.5Zr0.5O2: 6% too high on 1 value (mark 10%). This met our marks."], "agreement": {"margin": 0.03, "all methods": {"on_each_pair's_order": {"agree": 0, "disagree": 0, "too_close_to_tell": 1}}, "r²SCAN against r²SCAN+rVV10": {"on_each_pair's_order": {"agree": 0, "disagree": 0, "too_close_to_tell": 1}, "mean_difference": 0.05, "mean_absolute_difference_as_percent_of_the_mean_size": 1.2}, "PBEsol against r²SCAN+rVV10": {"on_each_pair's_order": {"agree": 0, "disagree": 0, "too_close_to_tell": 1}, "mean_difference": -0.495, "mean_absolute_difference_as_percent_of_the_mean_size": 11.7}, "LDA against r²SCAN+rVV10": {"on_each_pair's_order": {"agree": 0, "disagree": 0, "too_close_to_tell": 1}, "mean_difference": -0.53, "mean_absolute_difference_as_percent_of_the_mean_size": 12.6}, "HSE06 against r²SCAN+rVV10": {"on_each_pair's_order": {"agree": 0, "disagree": 0, "too_close_to_tell": 1}, "mean_difference": 1.14, "mean_absolute_difference_as_percent_of_the_mean_size": 27.2}}}, {"quantity": "the barrier to uniform reversal across the cation planes, in meV per formula unit"}, {"quantity": "the barrier on the lowest free path found, in meV per formula unit"}, {"quantity": "the polarisation that reverses by the tetragonal structure, in μC/cm²", "methods_and_checks": ["DFT, from structures that the learned potential PET-MAD proposed. Each semilocal functional has its own relaxations, and any other method is a single point on those of r²SCAN+rVV10. A film is a bulk cell, strained from its own composition's stress-free polar phase. The nearest checks against measurements follow, for r²SCAN+rVV10. The polarisation by the tetragonal route, against spontaneous ones inferred from Y-doped HfO2 films: 12% off on 3 values (mark 20%). This met our marks. That polarisation, against √3 times the remanent one of (111) HfO2 films with Ce, Y or Zr: 2.1 times as large on 5 values (mark 20%); the changes are 46% off; 2 of 2 go the right way. This missed our marks. A remanent value counts only the part of a film that is polar and switches."], "agreement": {"margin": 0.3, "all methods": {"on_each_pair's_order": {"agree": 1, "disagree": 0}}, "r²SCAN against r²SCAN+rVV10": {"on_each_pair's_order": {"agree": 1, "disagree": 0}, "mean_difference": -3.8, "mean_absolute_difference_as_percent_of_the_mean_size": 8.5}, "PBEsol against r²SCAN+rVV10": {"on_each_pair's_order": {"agree": 1, "disagree": 0}, "mean_difference": 0.6, "mean_absolute_difference_as_percent_of_the_mean_size": 1.3}, "LDA against r²SCAN+rVV10": {"on_each_pair's_order": {"agree": 1, "disagree": 0}, "mean_difference": 4.6, "mean_absolute_difference_as_percent_of_the_mean_size": 10.3}}}, {"quantity": "the polarisation that reverses across the cation planes, in μC/cm²", "methods_and_checks": ["DFT, from structures that the learned potential PET-MAD proposed. Each semilocal functional has its own relaxations, and any other method is a single point on those of r²SCAN+rVV10. A film is a bulk cell, strained from its own composition's stress-free polar phase. The nearest checks against measurements follow, for r²SCAN+rVV10. The polarisation by the tetragonal route, against spontaneous ones inferred from Y-doped HfO2 films: 12% off on 3 values (mark 20%). This met our marks. That polarisation, against √3 times the remanent one of (111) HfO2 films with Ce, Y or Zr: 2.1 times as large on 5 values (mark 20%); the changes are 46% off; 2 of 2 go the right way. This missed our marks. A remanent value counts only the part of a film that is polar and switches."], "agreement": {"margin": 0.3, "all methods": {"on_each_pair's_order": {"agree": 1, "disagree": 0}}, "r²SCAN against r²SCAN+rVV10": {"on_each_pair's_order": {"agree": 1, "disagree": 0}, "mean_difference": 3.05, "mean_absolute_difference_as_percent_of_the_mean_size": 4.3}, "PBEsol against r²SCAN+rVV10": {"on_each_pair's_order": {"agree": 1, "disagree": 0}, "mean_difference": -0.35, "mean_absolute_difference_as_percent_of_the_mean_size": 0.5}, "LDA against r²SCAN+rVV10": {"on_each_pair's_order": {"agree": 1, "disagree": 0}, "mean_difference": -2.35, "mean_absolute_difference_as_percent_of_the_mean_size": 3.3}}}]}